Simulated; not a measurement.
{"formula": "Cs2ZnPb", "space_group": "Cmcm", "property": "electric field gradients and quadrupole couplings", "method": {"name": "r²SCAN", "program": "dft", "known_error": "In our tests on 74 crystals, 83 quadrupole couplings of various elements lay typically 10% from the measured ones, and within 25% four times in five, though small ones can be far off."}, "notes": ["The gradients are for atoms at rest. Vzz is the tensor's principal value of largest size. A coupling is the size of eQVzz/h, for the isotope's tabulated quadrupole moment Q (Stone, IAEA, INDC(NDS)-0833, 2021).", "Spin–orbit coupling is left out, which can move the gradients at and beside Pb. In our tests it moved some heavy elements' by next to nothing, and Bi's in Bi₂Se₃ by over half.", "We haven't compared a gradient at Pb with measurement, so the known error doesn't cover it."], "caution": "The crystal's structure or ground state is in some doubt; see the notes after the results.", "values": {"sites": {"Cs": {"Vzz_1e21_V_per_m2": -2.85, "asymmetry": 0.04, "isotope": "133Cs", "quadrupole_coupling_size_MHz": 0.236, "highest_NQR_line_MHz": 0.051}, "Zn": {"Vzz_1e21_V_per_m2": -11.7, "asymmetry": 0.41, "Vzz_axis": "towards a neighbouring Pb", "isotope": "67Zn", "quadrupole_coupling_size_MHz": 34.5, "highest_NQR_line_MHz": 10.0}, "Pb": {"Vzz_1e21_V_per_m2": 8.46, "asymmetry": 0.68}}}, "structure": {"cell": {"a": 12.179, "b": 8.303, "c": 7.173}, "sites": [["Cs", "8g", 0.1646, 0.3354, 0.25], ["Zn", "4a", 0, 0, 0], ["Pb", "4c", 0, 0.7651, 0.25]], "relaxed_in": "r²SCAN", "starting_structure": "a calculated one from the Open Quantum Materials Database"}, "ground_state": {"method": "r²SCAN", "program": "dft", "energy_above_hull_meV_per_atom": 0, "magnetic_order": "none"}, "notes_on_the_results": {"notes": ["The remaining notes are on the crystal's structure and ground state.", "Spin–orbit coupling narrows the gap in r²SCAN little, if at all. In our tests on such compounds of Pb, Bi or Po, that gap was typically 20 to 30% narrower than HSE06's, which may itself be too wide."]}, "run_times": {"this_property": ["r²SCAN single point with electric field gradients (8 atoms, 120 k-points): 37 s on 4 vCPUs (Intel Xeon)."]}}